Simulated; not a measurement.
{"formula": "BeP2", "space_group": "C2/c", "property": "point defect", "of": {"defect": "C on P's site", "site": ["P", "8f", 0.1659, 0.064, 0.9158]}, "method": {"name": "r²SCAN supercell at one k-point, searched from several starting structures in PBEsol, corrected for its size, and set against HSE06's band edges", "program": "VASP 6.6.1, with our DFT code for the band edges and the permittivity, and pydefect 0.10.1 for the correction", "known_error": "Twenty-four acceptors' levels were 0.26 eV from measured ones on average, and mostly too deep; formation energies were 0.5 eV off for Schottky and Frenkel pairs, nearly all in halides, and a like calculation of neutral oxygen vacancies was 0.8 eV off."}, "caution": "Some of these results are doubtful; see the notes after them.", "structure": {"cell": {"a": 10.041, "b": 10.04, "c": 7.923, "beta": 108.42}, "sites": [["Be", "8f", 0.0835, 0.1864, 0.0765], ["Be", "8f", 0.1703, 0.4394, 0.4269], ["P", "4e", 0, 0.067, 0.25], ["P", "4e", 0, 0.5578, 0.25], ["P", "8f", 0.0807, 0.312, 0.5796], ["P", "8f", 0.1659, 0.064, 0.9158], ["P", "8f", 0.2462, 0.3122, 0.2531]], "relaxed_in": "r²SCAN", "starting_structure": "a calculated one from the Materials Project"}, "values": {"host_band_gap_eV": 1.55, "stable_charges": [0, -1], "transition_levels": [{"charges": "0/-1", "above_valence_band_eV": 0.22, "below_conduction_band_eV": 1.33, "kind": "probably a shallow acceptor"}], "formation_energy_with_fermi_level_at_valence_band_top_eV": {"0": 2.24, "-1": 2.46}, "formation_energy_with_fermi_level_in_mid_gap_eV": 1.68, "growth_for_these_energies": {"favours_the_defect": "most", "chemical_potentials_from_elements_at_0_K_eV": {"C": 0.0, "P": -0.38}, "in_equilibrium_with": ["elemental C", "solid Be₂C from the Materials Project"]}, "unpaired_electrons": {"0": 1, "-1": 0}}, "ground_state": {"method": "r²SCAN", "program": "our DFT code", "energy_above_hull_meV_per_atom": 0, "magnetic_order": "none"}, "notes_on_the_results": {"notes": ["Charges from +1 to −1 were calculated, in a supercell of 72 atoms whose images lie 10.0 Å apart. There, at one mean-value k-point, away from Γ, VASP relaxed nine defect structures with PBEsol, and then, with r²SCAN, the best at each charge that the defect held. A relaxation stops, often at its first step in the second functional, once it is predicted to gain under 4 meV more in the first or 8 meV in the second, and that gain is counted. One that runs out of steps may have up to 50 meV left. The size correction (after Kumagai and Oba) uses a static permittivity of 9.2 to 9.4 by axis. Of three sites it is on the one that is lowest at a charge of −1, by 0.33 and 0.39 eV in PBEsol. Its other charges were started only there, and on another site its levels may differ. Of the five sites that P has, only three were calculated.", "Aligned by the mean electrostatic potential, HSE06's valence-band top lies 0.36 eV below r²SCAN's, and its conduction-band bottom 0.12 eV above r²SCAN's, whose gap is 1.07 eV with the supercell's settings. Unless it is said below, a deep level stays put while those edges move, so its depth changes by that edge's shift.", "At a charge of 0 the hole has a wide orbital made of the band's own states, so that hole's energy is counted from the valence-band top, and moves with it from r²SCAN to HSE06.", "At a charge of −1, it has 2 Be at 1.82 Å and 2 P at 1.85 Å, where P had 2 Be at 2.12 Å and 2 P at 2.20 Å. At a charge of 0, with one unpaired electron, it has 2 Be at 1.85 Å and 2 P at 1.84 Å, where P had 2 Be at 2.12 Å and 2 P at 2.20 Å.", "The following capture's numbers are only for information, and aren't settled, since a carrier has a wide orbital, which so small a cell confines. At a charge of 0 the defect can capture an electron from the conduction-band bottom, which frees 1.33 eV. The atoms then move, by 0.3 amu^½ Å in mass-weighted distance, and give 0.06 eV to phonons, so the emission peaks at 1.28 eV. They relax too little within the cell for the phonons' energy to be told from noise, but by a classical estimate the band is 0.13 eV wide at half its height at 300 K. As it came, that energy is 75 meV, for a Huang–Rhys factor of 0.8, which is only for information. The two states' parabolas cross 7.2 eV up, which is the classical barrier to capture without light. Any error in HSE06's gap passes into these energies.", "With the Fermi level at the valence-band top, the formation energy is 2.32 eV at a charge of +1. By these runs that charge is never stable, and in a larger cell the defect may not keep it.", "The level (0/−1) is probably shallow, since nearly all of its depth is the correction for the cell's size. Only the nearest neighbours are listed, so longer bonds may be left out.", "The remaining notes are on the crystal's structure and ground state.", "At its size, the gap in r²SCAN is typically 20 to 40% too narrow, by our tests, and can be under half the real one."]}, "run_times": {"this_property": ["Our DFT code, r²SCAN single point (24 atoms, 32 k-points): 19 s on 4 vCPUs (Intel Xeon).", "Our DFT code, HSE06 single point with band energies (24 atoms, 45 k-points, bands at 4 k-points): 2.4 min on 16 vCPUs (AMD EPYC).", "Our DFT code, r²SCAN single point with band energies (24 atoms, 48 k-points, bands at 4 k-points): 22 s on 4 vCPUs (Intel Xeon).", "Our DFT code, r²SCAN DFPT Γ-point phonons, permittivity and Born charges with their ground state (24 atoms, 60 k-points, further k-points of its own for the field's response): 52 s on 16 vCPUs (AMD EPYC).", "pydefect, finite-size charge corrections, 11 runs: 2 to 3 s each on 4 vCPUs (AMD EPYC), summing to 25 s.", "Its runs, timed or not, include those on the perfect crystal, and any on an element, but not those behind its hull of competing phases."]}}